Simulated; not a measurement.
{"formula": "SrAuSn", "space_group": "C2/m", "property": "plasma frequency and Fermi velocity", "method": {"name": "r²SCAN", "program": "The DFT code and BoltzTraP2 26.3.1", "known_error": "In our tests on 28 metals, its plasma frequencies missed the measured ones by 13% in the median and were mostly too high, most of all in the magnets Fe and FeSn, at 1.7 and 2.6 times the measured."}, "notes": ["BoltzTraP2 interpolated the bands from 368 irreducible k-points. The sums over the Fermi surface are at 300 K, without spin–orbit coupling. The plasma frequency is Drude's, unscreened. All electrons are taken to have one mean free path λ, which isn't calculated. Correlations that make electrons heavier are left out."], "values": {"plasma_frequency_eV": 3.85, "rms_fermi_velocity_1e5_m_per_s": 6.27, "resistivity_times_mean_free_path_1e-16_ohm_m2": 22.3, "lowest_plasma_frequency_eV": 3.05, "highest_plasma_frequency_eV": 4.34, "resistivity_times_mean_free_path_along_best_axis_1e-16_ohm_m2": 17.3, "resistivity_times_mean_free_path_along_worst_axis_1e-16_ohm_m2": 33.8}, "structure": {"cell": {"a": 11.39, "b": 4.749, "c": 7.882, "beta": 131.54}, "sites": [["Sr", "4i", 0.0523, 0, 0.3158], ["Au", "4i", 0.3347, 0, 0.2876], ["Sn", "4i", 0.3353, 0, 0.9053]], "relaxed_in": "r²SCAN", "starting_structure": "a calculated one from the Alexandria database"}, "ground_state": {"method": "r²SCAN", "program": "dft", "energy_above_hull_meV_per_atom": 66, "magnetic_order": "none"}, "notes_on_the_results": {"notes": ["The plasma frequency is 4.34 eV along b, 4.04 at 11° from a and 3.05 at 11° from the normal to the ab plane, with a root mean square of 3.85. On their own k-mesh, these sums have 0.38 states per eV and atom at the Fermi level.", "The resistivity times λ is 17.3 × 10⁻¹⁶ Ω m² along b, 21.1 at 2° from a and 33.8 at 2° from the normal to the ab plane, with a harmonic mean of 22.3.", "The remaining notes are on the crystal's structure and ground state.", "The crystal lies 66 meV per atom above another structure of this formula, a measured one (COD 1510302) in space group Pnma."]}, "run_times": {"this_property": ["r²SCAN single point with band energies (6 atoms, 288 k-points, bands at 137 k-points): 32 s on 4 vCPUs (Intel Xeon).", "r²SCAN single point with band energies, 2 runs (6 atoms, 288 k-points): 14 s (bands at 368 k-points) and 14 s (bands at 320 k-points) on 16 vCPUs (Intel Xeon).", "BoltzTraP2, band interpolation and Boltzmann transport, 2 runs (6 atoms, 3 bands): 5 s (137 irreducible k-points) and 7 s (368 irreducible k-points) on 4 vCPUs (AMD EPYC).", "Together these used 10 vCPU-minutes."]}}